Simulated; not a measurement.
{"formula": "Fr3Ca2Cl7", "space_group": "I4/mmm", "property": "electric field gradients and quadrupole couplings", "method": {"name": "r²SCAN+rVV10", "program": "dft", "known_error": "In our tests on 74 crystals, 83 quadrupole couplings of various elements lay typically 10% from the measured ones, and within 25% four times in five, though small ones can be far off."}, "notes": ["The gradients are for atoms at rest. Vzz is the tensor's principal value of largest size. A coupling is the size of eQVzz/h, for the isotope's tabulated quadrupole moment Q (Stone, IAEA, INDC(NDS)-0833, 2021). A site's number counts its element's sites in the structure's order.", "We haven't compared a gradient at Fr1 and Fr2 with measurement, so the known error doesn't cover it.", "The values leave out spin–orbit coupling.", "The remaining notes are on the crystal's structure and ground state.", "Nearly all the compounds of Fr from which the hull is built are copies of like elements' compounds, so a missing competing phase is likelier than usual.", "The gap of a halide in r²SCAN+rVV10 is typically 25 to 35% too narrow, by our tests."], "structure": {"cell": {"a": 5.375, "c": 28.159}, "sites": [["Fr", "2a", 0, 0, 0], ["Fr", "4e", 0, 0, 0.1833], ["Ca", "4e", 0, 0, 0.4033], ["Cl", "2b", 0, 0, 0.5], ["Cl", "4e", 0, 0, 0.3075], ["Cl", "8g", 0, 0.5, 0.0942]], "relaxed_in": "r²SCAN+rVV10", "starting_structure": "a guess, made by putting other elements into another crystal's structure, with its cell estimated from like compounds, by learned potentials and a fit to DFT's volumes"}, "values": {"sites": {"Fr1": {"Vzz_1e21_V_per_m2": 1.91, "asymmetry": 0.0}, "Fr2": {"Vzz_1e21_V_per_m2": -5.0, "asymmetry": 0.0}, "Ca": {"Vzz_1e21_V_per_m2": -0.31, "asymmetry": 0.0, "isotope": "43Ca", "quadrupole_coupling_size_MHz": 0.307, "highest_NQR_line_MHz": 0.066}, "Cl1": {"Vzz_1e21_V_per_m2": 3.61, "asymmetry": 0.0, "Vzz_axis": "along c (towards a neighbouring Ca)", "isotope": "35Cl", "quadrupole_coupling_size_MHz": 7.14, "highest_NQR_line_MHz": 3.57}, "Cl2": {"Vzz_1e21_V_per_m2": 1.36, "asymmetry": 0.0, "Vzz_axis": "along c (towards a neighbouring Ca)", "isotope": "35Cl", "quadrupole_coupling_size_MHz": 2.7, "highest_NQR_line_MHz": 1.35}, "Cl3": {"Vzz_1e21_V_per_m2": 3.27, "asymmetry": 0.15, "Vzz_axis": "at right angles to c (towards a neighbouring Ca)", "isotope": "35Cl", "quadrupole_coupling_size_MHz": 6.46, "highest_NQR_line_MHz": 3.24}}}, "ground_state": {"method": "r²SCAN+rVV10", "program": "dft", "energy_above_hull_meV_per_atom": 3, "magnetic_order": "none"}, "notes_on_the_results": {"notes": ["By Löwdin's projections, Cl1's p orbital along the axis of Vzz holds 1.82 electrons, and the two across it 1.91 each on average; Cl2's p orbital along the axis of Vzz holds 1.87 electrons, and the two across it 1.92 each on average; Cl3's p orbital along the axis of Vzz holds 1.82 electrons, and the two across it 1.91 each on average. These counts move charge from anions to cations, so they compare only between sites with like neighbours, and to about 0.03 electron. In our tests an imbalance of under 0.2 electron followed the gradient poorly."]}, "run_times": {"this_property": ["r²SCAN+rVV10 single point with electric field gradients (12 atoms, 100 k-points): 15 s on 4 vCPUs (AMD EPYC).", "r²SCAN+rVV10 single point (12 atoms, 100 k-points): 19 s on 4 vCPUs (AMD EPYC).", "Together these used 2.3 vCPU-minutes."]}}